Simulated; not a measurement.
{"material": "LaMg3", "space_group": "Fm-3m (225)", "method": "Plane-wave PAW DFT in our DFT code, on a perfect, fully ordered crystal, which may really be disordered, or stable only at another pressure or temperature. The main method, r²SCAN, relaxed it at 0 K within its space group, and searched its primitive cell for a lower electronic or magnetic state. Its Fermi surface is in r²SCAN, PBEsol, LAK (the meta-GGA of Lebeda, Aschebrock and Kümmel), HSE06 and r²SCAN with spin–orbit coupling, all from that structure and any moments, with no further search. Spin–orbit coupling is left out unless it's named. The interpolated bands were cut into sheets at a row of energies, for a thermal mean at 295 K, and Chambers's formula was summed over the electrons' semiclassical orbits on them, without magnetic breakdown. Except in any section on phonons, the scattering isn't calculated. Every state is assumed to have either the same mean free path λ or the same relaxation time, whose size then cancels from the weak-field Hall coefficient.", "definitions": "The Hall tensor R is that of E = (R B) × J, and is negative for electrons. Its mean is a third of its trace. The Hall density is 1/|eR|, from that mean, and counts the carriers only for a single round pocket. ρλ is the resistivity times an equal path, and its mean is that of the mean conductivity. The Hall mobility is the size of the mean R over the mean resistivity, so in an anisotropic metal it mixes directions. It's left out where the anisotropy is extreme, or puts it above the mobility for every choice of axes. The ballistic conductance is per area of the named plane. x lies along a, y in the plane of a and b, and z at right angles to both.", "tests": "Our tests, as shares of a Hall tensor's largest component (or of 0.5e-10 m³/C, if that is more), for assumed scattering: in the main method, finer meshes and sheets moved about 4,000 metals' tensors at 0 K by a median 0.3%, about one in 100 by over 10%, and the worst by 56%. Our own sum over the triangles stands in for the orbits where the usual sheets failed, where ρλ differs over tenfold between directions, or where the tensors at 0 and 295 K lie very far apart. In PBEsol, VASP with BoltzTraP2 repeated 131 cells of up to 8 atoms within a median 2.5% for equal paths and 5% for equal times, though a tenth were over about 20% off, and the worst 73%. The finer settings moved the mean transverse magnetoresistance at 100 T nm by a median 0.3% of itself and up to 20%, where it's over 0.001%. HSE06's k-mesh is twice as coarse as the others', and neither it nor the phonons' meshes were tested.", "lab_check": "Our Hall coefficients missed their lab check, which was fixed beforehand for equal paths. In 15 nonmagnetic compounds at room temperature, two of them silicides and none an aluminide, the main method's differed from the measured ones by a median 59%, with one sign wrong, and 5 of 14 elements' signs were wrong too. For equal times the compounds' differed by 57%, with no sign wrong. With the phonons' own scattering they differed by 39%, with no sign wrong, in the 14 that gave a value. Most of the measurements are of films or were read off figures, and three doubtful ones were left out. Other studies of three of our worst misses, which we looked for only afterwards, differ from those used by up to tenfold and lie nearer to ours, so these figures may overstate our errors up to twofold.", "series": ["The La–Mg system: Hall coefficients"], "with_the_phonons'_scattering": {"method": "The linearised Boltzmann equation was solved at 295 K, at each functional's own 0 K lattice and without spin–orbit coupling, with harmonic phonons and their couplings from density-functional perturbation theory. It leaves out thermal expansion, anharmonicity, defects and all other scattering. The mean free path is ρλ over the resistivity, averaged over three axes.", "by_method": {"r²SCAN": {"Hall_coefficient_1e-10_m3_C": -3.84, "resistivity_uohm_cm": 19.9, "mean_free_path_nm": 8.75, "Hall_mobility_cm2_V_s": 19.0, "cell_lengths_A": [7.502, 7.502, 7.502]}, "PBEsol": {"Hall_coefficient_1e-10_m3_C": -3.82, "resistivity_uohm_cm": 20.3, "mean_free_path_nm": 8.17, "Hall_mobility_cm2_V_s": 19.0, "cell_lengths_A": [7.43, 7.43, 7.43]}, "RPBE": {"Hall_coefficient_1e-10_m3_C": -4.32, "resistivity_uohm_cm": 21.7, "mean_free_path_nm": 8.0, "Hall_mobility_cm2_V_s": 20.0, "cell_lengths_A": [7.594, 7.594, 7.594]}}, "the_resistivity's_lab_check": "This method missed its lab check. At room temperature the main method differed from the measured phonon-limited resistivities of 10 compounds by a factor of 1.6 on average (7 too low). Studies of one compound can differ by 70%. It differed from 16 less certain values, most of which include defects' resistance, by a factor of 1.9 on average (15 too low)."}, "Hall_coefficient_at_295_K_for_assumed_scattering_1e-10_m3_C": {"r²SCAN": {"equal_mean_free_paths": -2.01, "equal_relaxation_times": -2.99}, "PBEsol": {"equal_mean_free_paths": -1.95, "equal_relaxation_times": -3.08}, "LAK": {"equal_mean_free_paths": -2.09, "equal_relaxation_times": -2.93}, "HSE06": {"equal_mean_free_paths": -2.02, "equal_relaxation_times": -2.87}, "r²SCAN with spin–orbit coupling": {"equal_mean_free_paths": -2.02, "equal_relaxation_times": -3.0}}, "its_mean_for_equal_paths": {"sign": "All 5 methods with a value have it negative, though they share that assumption.", "range_across_methods_1e-10_m3_C": 0.14, "as_percent_of_their_mean_size": 6.9}, "from_that_mean": {"r²SCAN": {"sign": "as of electrons", "Hall_density_1e22_per_cm3": 3.1, "Hall_density_per_atom": 0.819, "Hall_mobility_for_each_nm_of_path_cm2_V_s": 1.15}, "PBEsol": {"sign": "as of electrons", "Hall_density_1e22_per_cm3": 3.2, "Hall_density_per_atom": 0.845, "Hall_mobility_for_each_nm_of_path_cm2_V_s": 1.16}, "LAK": {"sign": "as of electrons", "Hall_density_1e22_per_cm3": 2.98, "Hall_density_per_atom": 0.786, "Hall_mobility_for_each_nm_of_path_cm2_V_s": 1.17}, "HSE06": {"sign": "as of electrons", "Hall_density_1e22_per_cm3": 3.09, "Hall_density_per_atom": 0.814, "Hall_mobility_for_each_nm_of_path_cm2_V_s": 1.15}, "r²SCAN with spin–orbit coupling": {"sign": "as of electrons", "Hall_density_1e22_per_cm3": 3.1, "Hall_density_per_atom": 0.817, "Hall_mobility_for_each_nm_of_path_cm2_V_s": 1.16}}, "by_band_in_r²SCAN_for_equal_paths": {"about": "The bands near the Fermi level, upwards in energy, but for those with next to no part. Two that a screw axis sticks together on a face of the zone count as one.", "bands": [{"percent_of_the_conductivity": 100.0, "part_of_the_mean_Hall_coefficient_1e-10_m3_C": -2.01}]}, "magnetoresistance": {"about": "The rise of the resistivity in a field, in % and to no finer than 0.001, for equal paths. It depends only on the field times the path. A mean is over fields and currents along x, y and z. These values have no lab check.", "transverse_mean": {"r²SCAN": {"100 T nm": 0.45, "1000 T nm": 22.0}, "PBEsol": {"100 T nm": 0.5, "1000 T nm": 23.0}, "LAK": {"100 T nm": 0.41, "1000 T nm": 20.0}, "HSE06": {"100 T nm": 0.44, "1000 T nm": 21.0}, "r²SCAN with spin–orbit coupling": {"100 T nm": 0.45, "1000 T nm": 22.0}}, "longitudinal_mean": {"r²SCAN": {"100 T nm": 0.5, "1000 T nm": 24.0}, "PBEsol": {"100 T nm": 0.53, "1000 T nm": 25.0}, "LAK": {"100 T nm": 0.47, "1000 T nm": 22.0}, "HSE06": {"100 T nm": 0.49, "1000 T nm": 24.0}, "r²SCAN with spin–orbit coupling": {"100 T nm": 0.5, "1000 T nm": 24.0}}}, "Fermi_surface": {"r²SCAN": {"rho_lambda_1e-16_ohm_m2": 17.4, "mean_speed_1e5_m_s": 6.12, "ballistic_conductance_1e15_S_m2": {"(001)": 0.416, "(110)": 0.433, "(111)": 0.439}}, "PBEsol": {"rho_lambda_1e-16_ohm_m2": 16.8, "mean_speed_1e5_m_s": 5.54, "ballistic_conductance_1e15_S_m2": {"(001)": 0.436, "(110)": 0.448, "(111)": 0.447}}, "LAK": {"rho_lambda_1e-16_ohm_m2": 17.9, "mean_speed_1e5_m_s": 6.51, "ballistic_conductance_1e15_S_m2": {"(001)": 0.399, "(110)": 0.422, "(111)": 0.433}}, "HSE06": {"rho_lambda_1e-16_ohm_m2": 17.5, "mean_speed_1e5_m_s": 6.97, "ballistic_conductance_1e15_S_m2": {"(001)": 0.413, "(110)": 0.432, "(111)": 0.438}}, "r²SCAN with spin–orbit coupling": {"rho_lambda_1e-16_ohm_m2": 17.4, "mean_speed_1e5_m_s": 6.12, "ballistic_conductance_1e15_S_m2": {"(001)": 0.416, "(110)": 0.434, "(111)": 0.439}}}, "at_0_K": {"Hall_coefficient_1e-10_m3_C": {"r²SCAN": {"equal_mean_free_paths": -2.0, "equal_relaxation_times": -3.0}}, "largest_change_of_a_component_with_finer_meshes_and_sheets_in_r²SCAN": {"equal_mean_free_paths": {"1e-10_m3_C": 0.002, "percent_of_the_largest_component": 0.1}, "equal_relaxation_times": {"1e-10_m3_C": 0.002, "percent_of_the_largest_component": 0.1}}}, "copper_calculated_likewise": {"Hall_coefficient_at_295_K_1e-10_m3_C": {"with_the_phonons'_scattering": {"r²SCAN": -0.399, "PBEsol": -0.389, "RPBE": -0.477}, "equal_mean_free_paths": {"r²SCAN": -0.357, "PBEsol": -0.358, "LAK": -0.35, "HSE06": -0.375}, "equal_relaxation_times": {"r²SCAN": -0.452, "PBEsol": -0.453, "LAK": -0.444, "HSE06": -0.472}}, "transverse_magnetoresistance_at_100_T_nm_percent": {"r²SCAN": 0.027, "PBEsol": 0.027, "LAK": 0.027, "HSE06": 0.028}}, "structure_in_r²SCAN": {"conventional_cell": {"lengths_A": [7.5018, 7.5018, 7.5018], "angles_deg": [90.0, 90.0, 90.0]}, "primitive_vectors_A": [[0.0, 3.7509, 3.7509], [3.7509, 0.0, 3.7509], [3.7509, 3.7509, 0.0]], "fractional_sites": [["La", 0.0, 0.0, 0.0], ["Mg", 0.5, 0.5, 0.5], ["Mg", 0.25, 0.25, 0.25], ["Mg", 0.75, 0.75, 0.75]]}, "run_times": ["r²SCAN relaxation of the crystal, with a search for lower electronic states, in our DFT code (4 atoms): 23 s on 32 vCPUs (Intel Xeon).", "r²SCAN Fermi sheets at 295 K, with their orbits in a magnetic field, in our DFT code (4 atoms): 32 s on 16 vCPUs (AMD EPYC).", "r²SCAN Fermi sheets at 0 K, with their orbits in a magnetic field, in our DFT code, 2 runs (4 atoms): 7 to 9 s each on 16 vCPUs (AMD EPYC, AMD EPYC 9R45).", "PBEsol Fermi sheets at 295 K, with their orbits in a magnetic field, in our DFT code (4 atoms): 27 s on 16 vCPUs (AMD EPYC).", "LAK Fermi sheets at 295 K, with their orbits in a magnetic field, in our DFT code (4 atoms): 23 s on 16 vCPUs (AMD EPYC).", "HSE06 Fermi sheets at 295 K, with their orbits in a magnetic field, in our DFT code (4 atoms): 45 s on 16 vCPUs (AMD EPYC 9755).", "r²SCAN with spin–orbit coupling Fermi sheets at 295 K, with their orbits in a magnetic field, in our DFT code (4 atoms): 70 s on 16 vCPUs (AMD EPYC 9755).", "r²SCAN phonons and their Hall coefficient, in our DFT code (4 atoms): 189 s on 32 vCPUs (Intel Xeon).", "PBEsol relaxation of the crystal, with a search for lower electronic states, in our DFT code (4 atoms): 16 s on 32 vCPUs (Intel Xeon).", "PBEsol phonons and their Hall coefficient, in our DFT code (4 atoms): 325 s on 32 vCPUs (Intel Xeon).", "RPBE relaxation of the crystal, with a search for lower electronic states, in our DFT code (4 atoms): 17 s on 32 vCPUs (AMD EPYC).", "RPBE phonons and their Hall coefficient, in our DFT code (4 atoms): 90 s on 32 vCPUs (AMD EPYC)."]}